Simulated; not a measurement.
{"formula": "PuNH", "space_group": "F-43m", "property": "band gap", "method": {"name": "HSE06, without phonons or spin–orbit coupling", "program": "dft", "known_error": "We have no test on such magnets, and in our tests on four magnetic dioxides of actinides HSE06 missed the measured gap by 0.3 eV on average."}, "notes": ["Spin–orbit coupling, which is left out, splits the 5f bands of plutonium, and may change this gap markedly.", "HSE06 with spin–orbit coupling isn't set up here for magnets.", "The remaining notes are on the crystal's structure and ground state.", "A partly filled 5f shell has several states in r²SCAN, and a calculation can end in one that is up to 0.1 eV per atom above the lowest, with another gap and another ranking of the magnetic orders. In our tests, r²SCAN's volumes for metals with moments on plutonium ran from 6% too small to 10% too large.", "The ground state's moments on plutonium are the spins alone, without the orbital moments that spin–orbit coupling brings. The real moments on plutonium, and their order, may be quite different, and in many such metals they vanish.", "r²SCAN puts the filled 5f levels of plutonium too high and the empty ones too low, so the real gap may be much wider than r²SCAN's. Spin–orbit coupling, which is left out, splits the 5f bands of plutonium, and may change the band gap markedly.", "r²SCAN can choose the wrong magnetic order, or give one to a crystal that really has none."], "caution": "The crystal's structure or ground state is in some doubt; see the notes after the results.", "values": {"band_gap_eV": 0.53, "gap_type": null, "least_direct_gap_eV": null, "band_gap_with_spin_orbit_eV": null}, "structure": {"cell": {"a": 5.327}, "sites": [["Pu", "4a", 0, 0, 0], ["N", "4c", 0.25, 0.25, 0.25], ["H", "4d", 0.75, 0.75, 0.75]], "relaxed_in": "r²SCAN", "starting_structure": "a calculated one from the Alexandria database"}, "ground_state": {"method": "r²SCAN", "program": "dft", "energy_above_hull_meV_per_atom": 0, "band_gap_eV": 0.06, "magnetic_order": "ferromagnetic", "kind_of_order_is_decided_in_this_method": false}, "notes_on_the_results": {"notes": ["Whether the gap is direct is left open, since the calculated cell, of 12 atoms, is nearly 4 copies of a smaller one, whose bands it folds together.", "The remaining notes are on the crystal's structure and ground state.", "The magnetic order is undecided, since an order that lay near or below parallel spins in rougher runs has no final run on this structure.", "The gap depends on the magnetic order: on the k-points of the final runs in r²SCAN, an order with opposed spins at +19.7 meV per Pu has a gap of about 0.7 eV, where the given order has none.", "A distortion to a lower symmetry shifts atoms by up to 0.01 Å, which is averaged out in the structure that is given."]}, "run_times": {"this_property": ["HSE06 single point with band energies, 3 runs (12 atoms, 50 k-points, spin-polarised): from 93 s to 3.9 min (both of those: bands at 5 k-points) on 16 vCPUs, summing to 9.1 min.", "PBEsol+U single point, 2 runs (12 atoms, 16 k-points, spin-polarised): 8 to 12 s each on 4 vCPUs (AMD EPYC).", "PBEsol+U search for the lowest filling of the orbitals (12 atoms, 16 k-points, spin-polarised, light settings): 44 s on 4 vCPUs (AMD EPYC).", "Together these used 2.5 vCPU-hours."]}}